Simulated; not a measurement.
{"material": "amorphous SiO₂/largely crystalline HfO₂ with an oxide layer of 75% Nb and 25% Sn", "family": "dipole layers between amorphous silica and largely crystalline hafnia", "design": {"dopant": "Nb", "codopant": "Sn", "share": 25}, "added_cations_1e14_per_cm2": {"Nb": 5.44, "Sn": 1.81}, "method": "Learned potentials made this structure. NEP89 quenched the two films, and PET-MAD relaxed them, and then, with every mass set to 25 u, melted the middle of the stack at 5000 K, held it at 3200 K for 4.5 ps, cooled it to 1400 K in 9 ps and then to 100 K, and relaxed it. r²SCAN at 500 eV (PAW, Γ point, dipole correction) then relaxed it for up to 12 steps, towards 0.12 eV/Å. Atoms tagged 0 stayed where the potentials put them, and those tagged 2 moved as one body. The undoped stacks' and crystalline oxides' values were calculated beforehand in the DFT code, with the same PAW files. A threshold shift is the vacuum step of a blank, which is the same stack with a layer of HfO₂, less this stack's.", "check_against_measurements": "This method missed its check: for six elements, differences between mean shifts were 0.32 V off, where 0.25 was allowed and predicting no change gives 0.44. That supports a large change's direction, and not its size. The other quantities are unchecked. No measured shift was compared for Nb. No measured shift was compared for Sn.", "limits": "There is no silicon channel, gate metal or fixed charge, and the layer was put at the interface by hand. The potentials have no explicit long-range electrostatics. PET-MAD's energies favour large dipoles more than r²SCAN's do, so it probably exaggerates differences between layers. The slab's free faces can set its gap. The melt's height is fixed by an assumed volume for each oxide, which the added thickness mostly repeats.", "note": "This is one small glass. Its step scatters from glass to glass by 0.6 to 1.2 V, depending on the layer, so only the mean of many is a prediction. A state's shares are as the DFT code divides it among the atoms, and another division would give other shares.", "zero_of_the_shifts": "The blank only adds HfO₂ to HfO₂, which should shift nothing, yet its vacuum step lies 0.26 ± 0.05 V from that of the stack with no layer, for an unknown cause. So the zero of these shifts is unsure by about that much, and those from the blank were mostly more negative than the measured ones. This layer's mean shift is negative from the blank and positive from the stack with no layer, so the calculation doesn't show which way it moves a threshold.", "threshold_shift_of_all_cells_V": {"mean": -0.261, "standard_error": 0.077, "cells": 123, "mean_from_the_stack_with_no_layer": 0.012}, "r2SCAN": {"vacuum_step_hafnia_less_silica_eV": -1.01, "slab_gap_eV": 3.156, "highest_filled_state_shares": {"O": 0.95, "Si": 0.0, "Hf": 0.05, "Nb": 0.0, "Sn": 0.0}, "lowest_empty_state_shares": {"O": 0.32, "Si": 0.01, "Hf": 0.03, "Nb": 0.65, "Sn": 0.0}, "threshold_shift_V": 0.236, "largest_force_left_eV_per_angstrom": 0.114, "dopants": {"Nb": {"effective_coordination_number": 4.74, "oxygen_bond_angstrom": 1.92, "share_of_its_oxygens_on_Si": 0.17, "share_of_its_oxygens_on_Hf": 0.48}, "Sn": {"effective_coordination_number": 5.14, "oxygen_bond_angstrom": 2.039, "share_of_its_oxygens_on_Si": 0.2, "share_of_its_oxygens_on_Hf": 0.8}}, "Si_O_Si_bridges": 45, "oxygens_on_one_Si": 6, "O_O_bonds": 0}, "structure_from_the_learned_potentials": {"cell_angstrom": [10.5, 10.5, 30.0], "elements": "O O O O O O Si O O O O Si O Si O O O O O O Si Si O O O Si O O Si Si O O Si O O O Si Si O O O Si O Si O Si O O O O O Si Si Si O O Si Si O Si O Si O Si O O O Si O O O Si O O O Hf O O O Hf Hf Hf O O O Hf Hf O O O O O O O O O O O Hf O O Hf O Hf O Hf O O Hf Hf O O Hf O O Hf Hf Hf O O O O O Hf Hf Hf O O O O O O Hf O O O Hf Hf O O Hf Hf O O O O O O O O Nb Nb Sn O O O O O O O Nb O Nb O Nb Sn O O O Nb O", "tags": "100011010110110101000100011010111101001101001011100110001101101100100010121122221211212212122221111112212112212121122112222121111212211211122212111111111111111111111111111", "positions_angstrom": [[0.633, 6.858, 12.87], [0.661, 9.747, 8.345], [6.392, 0.08, 6.08], [7.056, 6.276, 7.97], [9.198, 1.159, 11.978], [6.567, 4.395, 9.773], [3.548, 4.322, 8.592], [0.653, 1.136, 13.56], [1.014, 5.761, 5.722], [2.388, 8.654, 10.388], [6.121, 7.844, 13.2], [2.032, 4.522, 6.021], [4.532, 7.053, 11.166], [6.464, 9.429, 10.108], [0.21, 8.219, 6.227], [8.652, 2.112, 9.629], [8.786, 9.761, 7.07], [3.452, 5.377, 9.752], [6.623, 9.384, 8.494], [3.448, 2.837, 9.239], [7.683, 5.137, 8.901], [3.807, 8.52, 11.209], [4.848, 4.446, 7.623], [6.923, 8.059, 6.145], [3.56, 4.6, 5.369], [10.259, 6.324, 9.739], [4.923, 4.336, 11.738], [0.083, 6.417, 8.134], [1.687, 9.97, 9.65], [8.781, 2.547, 8.094], [7.116, 8.082, 10.754], [0.68, 5.338, 10.697], [0.108, 0.414, 12.231], [3.573, 8.782, 12.803], [0.452, 0.403, 5.967], [5.727, 6.55, 18.469], [10.4, 6.648, 6.523], [6.131, 1.59, 6.648], [0.885, 4.265, 13.282], [8.657, 7.495, 12.74], [1.228, 3.154, 5.572], [1.192, 5.476, 12.248], [7.602, 1.926, 7.207], [0.953, 1.858, 6.533], [10.242, 7.752, 10.538], [5.069, 4.354, 6.016], [8.76, 5.767, 9.915], [4.918, 9.495, 10.576], [7.176, 2.826, 11.73], [2.431, 1.623, 7.143], [10.278, 2.245, 7.587], [0.67, 4.239, 14.882], [8.0, 1.598, 11.013], [3.51, 1.493, 8.335], [5.62, 2.829, 5.696], [5.017, 1.381, 7.801], [7.193, 7.228, 12.146], [6.503, 4.257, 11.391], [8.871, 6.285, 6.037], [3.965, 5.548, 11.258], [0.955, 0.368, 10.812], [7.275, 6.494, 6.378], [7.092, 5.606, 12.059], [10.098, 7.893, 12.174], [2.263, 4.556, 7.633], [8.531, 4.134, 7.963], [7.105, 0.297, 10.693], [10.399, 9.663, 6.9], [6.222, 5.468, 5.623], [3.064, 0.186, 9.144], [10.426, 9.369, 12.644], [7.186, 9.444, 6.959], [7.713, 6.837, 21.009], [3.984, 10.358, 24.618], [5.705, 0.805, 19.401], [9.242, 8.216, 20.488], [9.22, 2.711, 22.617], [7.48, 7.917, 24.573], [7.486, 10.36, 24.621], [5.731, 3.958, 24.201], [5.464, 2.63, 20.534], [7.483, 1.3, 23.096], [4.897, 6.581, 15.17], [7.478, 1.891, 20.844], [3.982, 2.665, 24.568], [0.562, 0.298, 18.955], [3.986, 6.545, 23.095], [9.233, 0.181, 22.807], [9.952, 4.328, 17.579], [3.981, 5.108, 24.626], [0.519, 9.363, 20.495], [2.226, 2.704, 22.616], [0.486, 5.104, 24.631], [9.228, 7.958, 22.615], [5.735, 0.182, 22.804], [9.58, 4.439, 15.012], [9.324, 1.485, 18.998], [3.836, 4.076, 20.94], [2.257, 2.923, 20.481], [7.254, 4.5, 17.744], [1.24, 2.917, 15.692], [5.736, 9.21, 24.193], [5.729, 2.708, 22.613], [4.229, 5.358, 19.396], [7.481, 5.109, 24.63], [9.407, 2.756, 20.59], [4.006, 3.339, 15.386], [0.476, 2.662, 24.571], [9.23, 3.959, 24.205], [7.399, 5.824, 19.368], [5.735, 5.429, 22.811], [3.783, 1.483, 20.949], [7.483, 6.548, 23.101], [1.662, 7.183, 18.378], [2.85, 8.199, 15.586], [2.237, 9.207, 24.194], [0.487, 6.542, 23.098], [7.663, 0.275, 19.288], [2.159, 4.598, 18.833], [2.242, 7.954, 22.609], [7.476, 2.666, 24.574], [3.99, 7.915, 24.566], [9.235, 5.432, 22.818], [2.125, 8.124, 20.34], [3.983, 1.296, 23.093], [0.193, 5.375, 19.233], [0.516, 6.799, 20.803], [6.908, 4.529, 15.403], [0.557, 1.492, 20.937], [0.492, 7.913, 24.565], [7.212, 9.859, 17.494], [2.235, 5.426, 22.808], [9.234, 9.211, 24.198], [1.823, 1.93, 18.705], [3.187, 0.689, 14.289], [0.484, 10.354, 24.624], [8.714, 8.438, 16.949], [2.85, 3.473, 17.159], [6.034, 4.499, 20.045], [2.231, 0.178, 22.805], [0.482, 1.294, 23.098], [2.232, 3.958, 24.201], [1.594, 5.34, 15.76], [5.736, 7.957, 22.609], [7.361, 7.054, 16.534], [4.166, 5.084, 17.29], [2.784, 5.563, 12.319], [8.265, 1.937, 16.308], [6.292, 1.373, 14.352], [5.486, 9.574, 15.224], [8.483, 3.818, 16.462], [7.166, 0.408, 15.79], [1.451, 0.883, 15.335], [8.87, 4.525, 19.908], [2.704, 9.797, 19.133], [4.191, 2.843, 18.666], [7.803, 9.549, 20.724], [3.667, 6.859, 20.6], [5.488, 1.109, 16.783], [9.15, 6.914, 18.756], [5.962, 5.744, 16.492], [0.62, 0.02, 16.878], [4.652, 8.271, 14.322], [8.419, 9.636, 15.301], [1.644, 7.157, 16.463], [3.929, 0.785, 18.489], [0.569, 4.034, 20.71], [9.376, 9.435, 18.643], [3.089, 1.338, 16.691], [4.553, 1.615, 15.15], [10.477, 7.742, 16.112]]}, "structure_after_r2SCAN": {"cell_angstrom": [10.5, 10.5, 30.0], "elements": "O O O O O O Si O O O O Si O Si O O O O O O Si Si O O O Si O O Si Si O O Si O O O Si Si O O O Si O Si O Si O O O O O Si Si Si O O Si Si O Si O Si O Si O O O Si O O O Si O O O Hf O O O Hf Hf Hf O O O Hf Hf O O O O O O O O O O O Hf O O Hf O Hf O Hf O O Hf Hf O O Hf O O Hf Hf Hf O O O O O Hf Hf Hf O O O O O O Hf O O O Hf Hf O O Hf Hf O O O O O O O O Nb Nb Sn O O O O O O O Nb O Nb O Nb Sn O O O Nb O", "tags": "100011010110110101000100011010111101001101001011100110001101101100100010121122221211212212122221111112212112212121122112222121111212211211122212111111111111111111111111111", "positions_angstrom": [[0.522, 6.674, 12.865], [0.661, 9.747, 8.345], [6.392, 0.08, 6.08], [7.056, 6.276, 7.97], [9.095, 0.907, 11.89], [6.564, 4.426, 9.795], [3.548, 4.322, 8.592], [0.536, 1.166, 13.464], [1.014, 5.761, 5.722], [2.396, 8.58, 10.245], [6.068, 8.026, 13.17], [2.032, 4.522, 6.021], [4.622, 7.078, 11.07], [6.435, 9.538, 10.091], [0.21, 8.219, 6.227], [8.699, 2.139, 9.639], [8.786, 9.761, 7.07], [3.485, 5.37, 9.755], [6.623, 9.384, 8.494], [3.448, 2.837, 9.239], [7.683, 5.137, 8.901], [3.802, 8.496, 11.082], [4.848, 4.446, 7.623], [6.923, 8.059, 6.145], [3.56, 4.6, 5.369], [10.264, 6.31, 9.727], [4.969, 4.388, 11.778], [0.083, 6.417, 8.134], [1.694, 9.943, 9.617], [8.781, 2.547, 8.094], [7.164, 8.265, 10.786], [0.742, 5.311, 10.591], [0.079, 0.32, 12.182], [3.465, 8.775, 12.645], [0.452, 0.403, 5.967], [5.554, 6.572, 18.126], [10.4, 6.648, 6.523], [6.131, 1.59, 6.648], [1.078, 4.09, 13.044], [8.632, 7.609, 12.779], [1.228, 3.154, 5.572], [1.244, 5.421, 12.138], [7.602, 1.926, 7.207], [0.953, 1.858, 6.533], [10.243, 7.714, 10.565], [5.069, 4.354, 6.016], [8.768, 5.752, 9.917], [4.883, 9.528, 10.512], [7.323, 2.95, 11.756], [2.431, 1.623, 7.143], [10.278, 2.245, 7.587], [0.694, 4.14, 14.616], [7.981, 1.639, 10.996], [3.51, 1.493, 8.335], [5.62, 2.829, 5.696], [5.017, 1.381, 7.801], [7.166, 7.383, 12.162], [6.556, 4.348, 11.422], [8.871, 6.285, 6.037], [4.025, 5.59, 11.242], [0.947, 0.309, 10.783], [7.275, 6.494, 6.378], [7.069, 5.76, 12.025], [10.103, 7.837, 12.201], [2.263, 4.556, 7.633], [8.531, 4.134, 7.963], [6.92, 0.499, 10.592], [10.399, 9.663, 6.9], [6.222, 5.468, 5.623], [3.064, 0.186, 9.144], [10.605, 9.275, 12.667], [7.186, 9.444, 6.959], [7.491, 6.813, 20.642], [3.753, 10.366, 24.257], [5.478, 0.789, 19.002], [8.994, 8.22, 20.142], [8.989, 2.719, 22.255], [7.249, 7.926, 24.211], [7.255, 10.368, 24.26], [5.5, 3.967, 23.839], [5.295, 2.659, 20.162], [7.252, 1.308, 22.734], [4.715, 6.663, 14.934], [7.264, 1.898, 20.465], [3.75, 2.673, 24.206], [0.33, 0.26, 18.712], [3.755, 6.553, 22.734], [9.002, 0.189, 22.446], [9.809, 4.492, 17.148], [3.75, 5.116, 24.265], [0.272, 9.339, 20.232], [1.995, 2.713, 22.254], [0.255, 5.113, 24.269], [8.997, 7.967, 22.254], [5.504, 0.19, 22.442], [9.611, 4.424, 14.582], [9.122, 1.502, 18.637], [3.672, 4.076, 20.62], [2.043, 3.001, 20.154], [7.112, 4.511, 17.316], [1.202, 2.848, 15.509], [5.505, 9.218, 23.832], [5.498, 2.716, 22.251], [4.071, 5.361, 19.056], [7.25, 5.118, 24.269], [9.183, 2.77, 20.226], [3.947, 3.25, 15.03], [0.245, 2.671, 24.21], [8.999, 3.968, 23.844], [7.248, 5.829, 18.973], [5.504, 5.437, 22.45], [3.562, 1.466, 20.551], [7.252, 6.556, 22.739], [1.455, 7.117, 18.05], [2.681, 8.272, 15.373], [2.006, 9.215, 23.832], [0.256, 6.55, 22.737], [7.439, 0.298, 18.888], [2.024, 4.557, 18.493], [2.011, 7.962, 22.247], [7.245, 2.674, 24.212], [3.759, 7.924, 24.205], [9.003, 5.441, 22.457], [1.886, 8.076, 20.063], [3.752, 1.304, 22.732], [0.026, 5.397, 18.852], [0.283, 6.776, 20.471], [6.896, 4.703, 14.946], [0.332, 1.511, 20.581], [0.26, 7.921, 24.204], [7.149, 9.987, 17.038], [2.004, 5.435, 22.447], [9.003, 9.219, 23.837], [1.721, 1.845, 18.434], [3.1, 0.586, 14.077], [0.253, 10.362, 24.263], [8.582, 8.513, 16.569], [2.857, 3.441, 16.814], [5.883, 4.499, 19.673], [2.0, 0.187, 22.443], [0.251, 1.303, 22.736], [2.001, 3.966, 23.84], [1.571, 5.294, 15.461], [5.505, 7.965, 22.247], [7.202, 7.132, 16.229], [4.096, 5.05, 16.946], [2.81, 5.737, 12.258], [8.403, 2.05, 15.771], [6.22, 1.25, 13.837], [5.246, 9.77, 15.125], [8.397, 3.928, 15.99], [7.224, 0.586, 15.336], [1.442, 0.795, 15.168], [8.694, 4.513, 19.484], [2.435, 9.717, 18.911], [4.077, 2.875, 18.371], [7.548, 9.551, 20.314], [3.454, 6.83, 20.28], [5.765, 1.509, 16.319], [8.973, 6.936, 18.415], [5.854, 5.78, 16.151], [0.527, -0.045, 16.66], [4.498, 8.412, 14.204], [8.401, 9.685, 14.928], [1.488, 7.124, 16.14], [3.578, 0.785, 18.446], [0.351, 4.05, 20.339], [9.194, 9.44, 18.323], [3.18, 1.226, 16.478], [4.564, 1.534, 14.829], [10.325, 7.682, 15.774]]}, "run_times": ["melt and quench of 2 cells with the learned potential PET-MAD, 64 runs (171 atoms): 3,361 to 6,929 s each on 4 vCPUs (AMD EPYC, Intel Xeon).", "r²SCAN relaxation, 128 runs (171 atoms): 155 to 892 s each on 16 vCPUs (AMD EPYC, Intel Xeon).", "HSE06 single point, 4 runs (171 atoms): 633 to 824 s each on 16 vCPUs (AMD EPYC, Intel Xeon)."]}